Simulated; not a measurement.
{"formula": "CrMn2InN", "space_group": "P4/mmm", "property": "Bader charges", "method": {"name": "r²SCAN, with Bader's analysis of the density", "program": "our DFT code", "known_error": "In our tests on over 100 crystals, our DFT code's and VASP's mean charges of an element differed by 0.01 e in the median, and by about 0.3 e at most, in perchlorates, where our DFT code's match a calculation with all the electrons."}, "notes": ["A Bader charge is not an oxidation state: in a salt it's usually smaller, and in an alloy it also counts how the atoms share the space.", "Our own script averages the atoms' charges, and gives any maximum of the density on a bond between two like atoms of a non-metal or metalloid to those atoms.", "Electrons between the atoms, as in an electride, count as an atom's unless the density has a maximum there.", "The remaining notes are on the crystal's structure and ground state.", "A non-collinear magnetic order, of which none was calculated, may be lower.", "r²SCAN can give a metal moments that are too large, or that the real one lacks, and can choose the wrong order.", "r²SCAN's large moments on Mn made several metals' volumes over 5% too large in our tests."], "caution": "The crystal's structure or ground state is in some doubt; see the notes after the results.", "structure": {"cell": {"a": 4.082, "c": 4.048}, "sites": [["Cr", "1a", 0, 0, 0], ["Mn", "2e", 0, 0.5, 0.5], ["In", "1c", 0.5, 0.5, 0], ["N", "1b", 0, 0, 0.5]], "relaxed_in": "r²SCAN", "starting_structure": "a calculated one from the Alexandria database"}, "values": {"mean_charges_e": {"Cr": 0.77, "Mn": 0.71, "In": -0.5, "N": -1.69}, "mean_basin_volumes_Å3": {"Cr": 11.9, "Mn": 11.9, "In": 21.4, "N": 10.3}}, "ground_state": {"method": "r²SCAN", "program": "our DFT code", "energy_above_hull_meV_per_atom": 52, "magnetic_order": "antiferromagnetic"}, "notes_on_the_results": {"notes": ["The remaining notes are on the crystal's structure and ground state.", "In its magnetic order, a distortion shifts atoms by up to 0.05 Å, which is averaged out in the structure that is given."]}, "run_times": {"this_property": ["Our DFT code, r²SCAN single point with Bader charges (10 atoms, 648 k-points, spin-polarised): 2.2 min on 4 vCPUs (Intel Xeon)."]}}